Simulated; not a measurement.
{"formula": "NaSrCoH6", "space_group": "F-43m", "property": "relaxed structure and formation energy", "method": {"name": "r²SCAN", "program": "dft", "known_error": "On compounds other than oxides and halides in our tests, it missed measured formation enthalpies by 0.06 eV per atom and volumes by 1.6% on average. Its competing phases and elements may have used any of our builds. Put on one zero, their energies agreed within 0.13 meV per atom in nine of ten, but about one magnetic run in fifty ended in another state."}, "notes": ["A learned potential took the relaxation's first steps, and DFT finished it. No distortion of lower symmetry was looked for, except any that an order of spins or orbitals brings, so the crystal may be unstable against one.", "The hull is built from a list of measured and predicted phases of these elements, in the same method. Most of those were relaxed by a learned potential and then loosely by DFT, which in a few left the potential's cell as it was.", "In our tests the cohesive energies of 22 transition metals missed by 0.4 eV per atom on average, and a compound carries its elements' errors in proportion.", "The formation energy leaves out zero-point energy, which matters with so much hydrogen.", "Our list of phases has no other structure of this formula, so none was compared.", "The gap in r²SCAN is typically 20 to 30% too narrow, by our tests."], "structure": {"cell": {"a": 7.229}, "sites": [["Na", "4a", 0, 0, 0], ["Sr", "4b", 0.5, 0.5, 0.5], ["Co", "4c", 0.25, 0.25, 0.25], ["H", "24g", 0.0372, 0.25, 0.25]], "relaxed_in": "r²SCAN", "before_relaxation": {"source": "a calculated one, made by putting other elements into a structure from the Materials Project or the Crystallography Open Database and relaxing it with the learned potential PET-OMat", "space_group": "F-43m", "cell": {"a": 7.28}, "sites": [["Na", "4a", 0, 0, 0], ["Sr", "4b", 0.5, 0.5, 0.5], ["Co", "4c", 0.25, 0.25, 0.25], ["H", "24g", 0.0375, 0.25, 0.25]]}}, "values": {"formation_energy_eV_per_atom": -0.482, "energy_above_hull_meV_per_atom": 0, "cohesive_energy_eV_per_atom": 2.88, "band_gap_eV": 2.51, "gap_is_direct": true, "least_direct_gap_eV": 2.51, "density_g_per_cm3": 3.09, "volume_Å3_per_atom": 10.49, "magnetic_order": "none", "dimensions_of_bonding": 3, "is_polar": false, "nearest_neighbours_Å": {"Co–H": 1.54, "Na–H": 2.57, "Sr–H": 2.57}, "neighbours": {"Na": "12 H at 2.57 Å [distorted NaH₁₂ cuboctahedron]", "Sr": "12 H at 2.57 Å [distorted SrH₁₂ cuboctahedron]", "Co": "6 H at 1.54 Å [CoH₆ octahedron]", "H": "1 Co at 1.54 Å, 2 Na at 2.57 Å and 2 Sr at 2.57 Å"}, "shortest_distances_of_other_pairs_Å": {"Na–Co": 3.13, "Sr–Co": 3.13, "Na–Sr": 3.61}, "lowest_mixture_of_other_formulas": [{"formula": "Sr3Co2H12", "space_group": "P-3m1", "share_of_atoms": 0.63, "formation_energy_eV_per_atom": -0.509, "structure_is_from": "our own calculations"}, {"formula": "Na3CoH6", "space_group": "Pnma", "share_of_atoms": 0.37, "formation_energy_eV_per_atom": -0.31, "structure_is_from": "OQMD"}], "energy_above_that_mixture_meV_per_atom": -47}, "notes_on_the_results": {"notes": ["Through its 12 H, Na shares faces with 6 Sr and 4 Co, and corners with 12 Na. Through its 12 H, Sr shares faces with 6 Na and 4 Co, and corners with 12 Sr. Through its 6 H, Co shares faces with 4 Na and 4 Sr.", "The formation energy is relative to bcc Na, fcc Sr (ferromagnetic in r²SCAN, unlike the real metal; the moments lower that metal by about 8 meV per Sr atom), ferromagnetic fcc Co (lower in r²SCAN than its usual form) and H₂ molecules.", "The relaxed crystal is itself among the listed phases, one from our own calculations.", "No moments survive from a start with parallel spins.", "The band gap is direct, at X. The valence bands are as high at W, to within 0.01 eV."]}, "run_times": {"relaxation_and_ground_state": ["r²SCAN single point, 2 runs (9 atoms): 5 s (432 k-points) and 8 s (5×5×5 k-mesh, spin-polarised) on 4 vCPUs (Intel Xeon).", "r²SCAN relaxation (9 atoms, 5×5×5 k-mesh, 5 steps): 10 s on 4 vCPUs (Intel Xeon).", "r²SCAN single point with band energies, 2 runs (9 atoms, 5×5×5 k-mesh): 6 s (bands at 30 k-points) and 6 s (bands at 6 k-points) on 4 vCPUs (Intel Xeon).", "Together these used 2.3 vCPU-minutes."]}}